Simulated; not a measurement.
{"formula": "BiCu3S3", "space_group": "P2_12_12_1", "property": "relaxed structure and ground state", "method": {"name": "PBE0", "program": "dft", "in_general": "The crystal is relaxed with density functional theory in a plane-wave PAW code, using PBE0, a hybrid functional with a quarter of exact exchange, with spin. DFT starts from a learned potential's guess (PET-MAD or PET-OMat) where that lies near the starting structure, and from the starting structure too where the guess goes far. A few collinear magnetic orders are tried wherever a moment survives, and the relaxation keeps the starting symmetry unless such an order lowers it. All this is at 0 K, for perfectly ordered crystals, without zero-point energy, spin–orbit coupling, a Hubbard U or long-range dispersion forces. Here r²SCAN relaxes each crystal first and searches its magnetic orders. PBE0 then relaxes it again on a coarser k-mesh, and its energy is corrected to the usual mesh by the change that r²SCAN shows between the two. In HSE06, where we tested it, that leaves an error of about 2 meV per atom in an insulator, and up to 20 in a metal. Where both functionals give a crystal no moments and a gap of over 0.15 eV, and r²SCAN shows that the coarser mesh displaces its structure, that is corrected in the same way.", "caveats": ["Here k is in the reciprocal axes of the conventional cell. PBE0 is meant for wide gaps. In our tests, those that it put under 5 eV were 0.5 eV too wide on average, though ZnO's and AgCl's were a little too narrow.", "Spin–orbit coupling, which is left out, may narrow this gap. In our tests on 266 insulators with bismuth, pooled over methods from PBE and r²SCAN to hybrids and G₀W₀, it took 0.45 eV off the gap in the median, and up to 1.7."]}, "values": {"volume_Å3_per_atom": 19.91, "density_g_per_cm3": 5.91, "formation_energy_eV_per_atom": -0.339, "band_gap_eV": 2.45, "least_direct_gap_eV": 2.52, "magnetic_order": "none"}, "structure": {"cell": {"a": 6.778, "b": 7.936, "c": 10.365}, "sites": [["Bi", "4a", 0.1274, 0.2072, 0.2611], ["Cu", "4a", 0.0232, 0.563, 0.5406], ["Cu", "4a", 0.0777, 0.1873, 0.5978], ["Cu", "4a", 0.1454, 0.3539, 0.9052], ["S", "4a", 0.0806, 0.8136, 0.4293], ["S", "4a", 0.0925, 0.8306, 0.0615], ["S", "4a", 0.1107, 0.5569, 0.7528]], "relaxed_in": "PBE0", "starting_structure": "a measured one from the Crystallography Open Database", "before_relaxation": {"space_group": "P2_12_12_1", "cell": {"a": 6.716, "b": 7.723, "c": 10.395}, "sites": [["Bi", "4a", 0.1286, 0.1972, 0.256], ["Cu", "4a", 0.0263, 0.5573, 0.5356], ["Cu", "4a", 0.0784, 0.1904, 0.6047], ["Cu", "4a", 0.1376, 0.3518, 0.9017], ["S", "4a", 0.0862, 0.8214, 0.4305], ["S", "4a", 0.0922, 0.8177, 0.0633], ["S", "4a", 0.1092, 0.5542, 0.7462]]}}, "measured": ["Measured at an unlisted temperature: a = 6.716 Å, b = 7.723 Å and c = 10.395 Å (Kocman and Nuffield, Acta Crystallographica B, 1973; COD 9007578). The relaxed volume is 3.4% larger. In the measured cell, the relaxed fractional coordinates put every atom within 0.11 Å of its measured place."], "notes_on_the_results": {"notes": ["Relaxed BiCu₃S₃: space group P2_12_12_1, 28 atoms in the primitive cell, 19.91 Å³ per atom, 5.91 g/cm³", "Neighbours: Bi has 3 S (1 at 2.56, 1 at 2.57 and 1 at 2.58 Å) [BiS₃ trigonal pyramid]. Cu1 has 4 S (3 at 2.27 to 2.33 and 1 at 3.17 Å) and 2 Cu at 2.64 and 2.73 Å [CuS₄, with angles of 87 to 122°; 1 more Cu at 3.06 Å]. Cu2 has 3 S (1 at 2.26, 1 at 2.27 and 1 at 2.31 Å) [CuS₃ trigonal plane]. Cu3 has 3 S (1 at 2.27, 1 at 2.30 and 1 at 2.32 Å) and 2 Cu at 2.64 and 2.73 Å [CuS₃, flat, with angles of 112, 123 and 125°]. S1 has 4 Cu (3 at 2.30 to 2.33 and 1 at 3.17 Å) and 1 Bi at 2.57 Å. S2 and S3 have 3 Cu at 2.26 to 2.31 Å and 1 Bi at 2.56 to 2.58 Å. The shortest Bi–Cu distance is 3.48 Å.", "DFT ends in this structure from the starting structure.", "Formation energy: −0.339 eV per atom, from rhombohedral Bi (space group R-3m), fcc Cu (space group Fm-3m) and orthorhombic S₈ (space group Fddd).", "Magnetism: no moments. No lower state with moments came from a search in r²SCAN, or from a start with high spins in PBE0.", "r²SCAN had relaxed the crystal to 19.23 Å³ per atom.", "Band gap (PBE0): 2.45 eV, indirect, from Γ to the zone-boundary point k = (0.5, 0, 0.5). The least direct gap is 2.52 eV, at Γ. Spin–orbit coupling, which is left out, may narrow this gap. In our tests on 266 insulators with bismuth, pooled over methods from PBE and r²SCAN to hybrids and G₀W₀, it took 0.45 eV off the gap in the median, and up to 1.7. On this structure r²SCAN's gap is 1.03 eV, and its least direct gap is 1.08 eV. Here k is in the reciprocal axes of the conventional cell. PBE0 is meant for wide gaps. In our tests, those that it put under 5 eV were 0.5 eV too wide on average, though ZnO's and AgCl's were a little too narrow."]}, "run_times": {"this_calculation": ["The learned potential PET-MAD, first guess at the structure, which DFT may not use (28 atoms): 15 s on 4 vCPUs (Intel Xeon).", "r²SCAN single point, 3 runs (28 atoms): from 19 s (18 k-points) to 72 s (24 k-points, spin-polarised) on 4 vCPUs (AMD EPYC), summing to 2.7 min.", "r²SCAN single point, 5 runs (28 atoms): from 25 s (96 k-points) to 61 s (72 k-points) on 16 vCPUs, summing to 3.6 min.", "r²SCAN relaxation, 3 runs (28 atoms): from 19 s (24 k-points, 5 steps) to 91 s (36 k-points, 8 steps) on 16 vCPUs, summing to 2.9 min.", "PBE0 single point (28 atoms, 18 k-points): 2.9 min on 16 vCPUs (Intel Xeon).", "PBE0 single point (28 atoms, 18 k-points, spin-polarised): 86 s on 32 vCPUs (AMD EPYC).", "PBE0 single point (28 atoms, 18 k-points): 6.8 min on 16 vCPUs (Intel Xeon).", "PBE0 single point (28 atoms, 18 k-points, spin-polarised): 3.5 min on 32 vCPUs (AMD EPYC).", "PBEsol+U single point (28 atoms, 8 k-points, spin-polarised): 17 s on 4 vCPUs (AMD EPYC).", "PBE0 relaxation (28 atoms, 18 k-points, 7 steps): 7.7 min on 16 vCPUs (Intel Xeon).", "r²SCAN single point with band energies, 2 runs (28 atoms, 24 k-points): 20 s (bands at 9 k-points) and 22 s (bands at 42 k-points) on 16 vCPUs (AMD EPYC).", "r²SCAN single point with band energies, 4 runs (28 atoms, 24 k-points): from 33 s (bands at 7 k-points) to 38 s (bands at 4 k-points) on 4 vCPUs (AMD EPYC), summing to 2.5 min.", "PBE0 single point with band energies (28 atoms, 36 k-points, bands at 1 k-point): 2.2 min on 32 vCPUs (AMD EPYC).", "Together these used 11 vCPU-hours."]}}